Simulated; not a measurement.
{"material": "NbO on Ga₂AsP(110)", "family": "metallic compounds on III–V and II–VI semiconductors", "design": {"semiconductor": "Ga2AsP", "face": "(110)", "contact": "NbO"}, "name": "NbO on Ga₂AsP(110)", "semiconductor": "Ga2AsP", "semiconductor_face": "(110)", "contact": "NbO", "contact_structure": "relaxed from COD 1010410", "contact_space_group": "Pm-3m", "spin": "none, so any magnetic order is left out", "terminating_element": null, "segregated_element": null, "method": "Periodic cells of alternating semiconductor and contact, each with two interfaces and its own orientation of the contact, which takes the strain. The learned potential PET-MAD chose each cell's endings and arrangement. Our DFT code then relaxed all but the semiconductor's middle in r²SCAN (PAW, 480 eV). A barrier joins r²SCAN's Fermi level to the bulk's HSE06 band edges through the electrostatic potential in that middle, with spin–orbit coupling in the valence edge. It and the interface energy are means of the cell's two interfaces. The interface energy is against the bulk semiconductor and the strained contact, whose strain energy is the learned potential's, at the chemical potentials given, which are in the middle of any range that is left free, and against the pure element for any added atoms. That with no reservoir has each cell at the potentials that favour it least, of those that the two crystals allow with the difference between the two mixed elements held as given. A relaxation has settled once its forces are under 0.12 eV/Å and the next step promises under 0.03 eV, or once they are under 0.35 eV/Å and two steps have gained under 0.03 eV.", "check_against_measurements": {"summary": "This method failed its comparison with measurements on such contacts. Against 47 published barriers of cleanly laid contacts on III–V crystals, nearly all pure metals and two on an antimony-covered face, it was 0.30 eV off (root mean square), and 0.19 eV too low on average. The difference between two contacts on one crystal was 0.22 eV off, which is worse than the 0.17 eV of predicting none, though the difference between two semiconductors under one metal did beat that. These compounds, the ordered alloys and interface energies are unchecked. So these values are this method's, and aren't known to be a real contact's.", "properties": {}}, "notes": ["arsenic's chemical potential is against its layers as r²SCAN relaxed them, which lie much further apart than in grey arsenic", "every interface is clean and at 0 K; the search lets the outer 3 to 4 Å of each crystal mix, which for a reactive metal can take up most or all of the contact, as that may be only 11 Å thick", "the search is short and can miss the lowest arrangement, and the barriers have no image lowering or band bending", "the k-mesh is shifted to leave out the zone's centre, so states at a band's very edge aren't sampled; a negative barrier means that the Fermi level lies in the band, and its size is rough", "VASP supplied the band edges' small steps from the k-mesh to the true extrema, and the spin–orbit shift", "the two mixed elements' chemical potentials differ as the energies of formation of GaAs and GaP do, or as nearly as the contact allows", "Ga₂AsP is an ordered crystal, which stands for the alloy with equal parts"], "caution": "Some of these results are doubtful; see the notes after them.", "electron_barrier_eV": 0.97, "hole_barrier_eV": 0.84, "hse06_band_gap_eV": 1.81, "interface_energy_J_per_m2": -0.21, "interface_energy_with_no_reservoir_J_per_m2": 1.35, "values_are": "means over the cells", "cells_without_a_result": 0, "barrier_standard_error_eV": 0.27, "barrier_standard_error_is": "from these cells' scatter", "chemical_potentials_against_the_elements_eV": {"Ga": -0.44, "As": -0.44, "P": -0.59, "Nb": -2.22, "O": -2.22}, "cells": [{"contact_face": "(100)", "contact_strains_percent": [4.2, -1.7], "area_angstrom2": 109.3, "formula": "As34Ga70Nb60O69P35", "electron_barrier_eV": 1.24, "hole_barrier_eV": 0.57, "interface_energy_J_per_m2": 0.19, "k_mesh": [4, 2, 1], "largest_force_eV_per_angstrom": 0.109, "relaxation_settled": true, "thickest_mixed_layer_angstrom": 0.9, "contact_atoms": 129, "contact_atoms_over_3.6_angstrom_from_the_semiconductors": 94, "structure_from_the_learned_potential": {"lattice_angstrom": [[-7.861, 5.561, 0.0], [-3.93, -11.122, 0.0], [0.07, -5.997, 43.995]], "species": ["O", "O", "O", "O", "O", "O", "Nb", "Nb", "Nb", "Nb", "Nb", "Nb", "Nb", "Nb", "Nb", "Nb", "Nb", "Nb", "O", "O", "O", "O", "O", "O", "O", "Nb", "Nb", "O", "O", "O", "Nb", "Nb", "O", "O", "Nb", "Nb", "O", "O", "P", "P", "P", "P", "P", "Ga", "Ga", "Ga", "Ga", "Ga", "Ga", "Ga", "Ga", "Ga", "Ga", "As", "As", "As", "As", "As", "P", "P", "P", "P", "P", "Ga", "Ga", "Ga", "Ga", "Ga", "Ga", "Ga", "Ga", "Ga", "Ga", "As", "As", "As", "As", "As", "Ga", "P", "Ga", "P", "Ga", "P", "Ga", "P", "Ga", "P", "As", "Ga", "As", "Ga", "As", "Ga", "As", "Ga", "As", "Ga", "Ga", "P", "Ga", "P", "Ga", "P", "Ga", "P", "Ga", "P", "As", "Ga", "As", "Ga", "As", "Ga", "As", "Ga", "As", "Ga", "Ga", "P", "Ga", "P", "Ga", "P", "Ga", "P", "Ga", "P", "As", "Ga", "As", "Ga", "As", "Ga", "As", "Ga", "As", "Ga", "Ga", "P", "Ga", "P", "Ga", "P", "Ga", "P", "Ga", "P", "As", "As", "As", "As", "As", "Ga", "Ga", "Ga", "Ga", "Ga", "Ga", "Ga", "Ga", "Ga", "P", "Ga", "P", "P", "P", "P", "Ga", "O", "Ga", "Ga", "Ga", "As", "As", "As", "As", "Ga", "O", "O", "O", "O", "O", "O", "O", "Nb", "O", "O", "O", "Nb", "Nb", "O", "Nb", "Nb", "Nb", "O", "Nb", "Nb", "Nb", "Nb", "Nb", "Nb", "Nb", "Nb", "Nb", "Nb", "Nb", "Nb", "O", "O", "O", "O", "O", "O", "O", "O", "O", "O", "O", "O", "O", "O", "O", "O", "O", "O", "Nb", "Nb", "Nb", "Nb", "Nb", "Nb", "Nb", "Nb", "Nb", "Nb", "Nb", "Nb", "Nb", "Nb", "Nb", "Nb", "Nb", "Nb", "O", "O", "O", "O", "O", "O", "O", "O", "O", "O", "O", "O", "O", "O", "O", "O", "O", "O", "Nb", "Nb", "Nb", "Nb", "Nb", "Nb"], "cartesian_positions_angstrom": [[-7.956, 1.566, -18.934], [-2.072, -0.292, -18.91], [-5.974, -2.138, -18.913], [-7.953, -7.689, -18.91], [-4.028, -5.864, -18.903], [-9.926, -3.992, -18.878], [-5.928, 2.397, -18.882], [-2.094, -4.846, -18.83], [-1.212, -2.208, -18.822], [-7.873, -3.166, -18.832], [-6.838, -0.224, -18.827], [-4.09, -10.392, -18.798], [-3.187, -7.779, -18.789], [-5.034, -4.022, -18.8], [-3.071, 1.559, -18.791], [-8.811, -5.774, -18.782], [-5.997, -6.767, -18.743], [-4.027, -1.2, -18.739], [-6.046, 2.567, -16.872], [-6.959, -0.276, -16.851], [-2.034, -4.996, -16.825], [-1.05, -2.154, -16.826], [-9.009, -5.875, -16.805], [-4.935, -4.008, -16.816], [-2.982, -7.693, -16.788], [-2.914, -3.102, -16.795], [-5.102, 0.704, -16.804], [-4.059, -10.506, -16.788], [-3.113, 1.586, -16.799], [-7.936, -3.053, -16.796], [-6.85, -4.838, -16.781], [-5.099, -8.696, -16.764], [-4.01, -1.208, -16.754], [-5.987, -6.766, -16.712], [-8.956, -1.281, -16.602], [-6.986, 4.363, -16.599], [-8.6, -1.043, -14.852], [-7.253, 4.429, -14.821], [-5.858, 1.322, -13.973], [-1.801, 1.467, -13.928], [-5.996, -4.13, -13.918], [-2.06, -3.894, -13.884], [-9.802, -3.984, -13.815], [-7.989, 0.239, -13.62], [-11.636, -5.39, -13.507], [-3.82, 0.347, -13.459], [-3.963, -5.128, -13.39], [-7.946, -5.204, -13.314], [-5.897, 2.654, -11.929], [-5.96, -2.764, -11.902], [-5.824, -8.416, -11.897], [-9.787, -2.816, -11.801], [-1.96, -2.794, -11.8], [-3.901, -6.936, -11.809], [-7.85, -7.053, -11.81], [-3.922, -1.391, -11.801], [-7.894, -1.305, -11.742], [-7.824, 4.131, -11.719], [-5.911, -4.144, -9.892], [-1.939, 1.385, -9.87], [-5.884, 1.402, -9.856], [-1.964, -4.157, -9.826], [-9.816, -4.162, -9.814], [-7.863, -5.534, -9.84], [-3.94, -5.489, -9.825], [-3.93, 0.058, -9.823], [-7.829, 5.588, -9.783], [-7.845, 0.068, -9.774], [-5.885, -8.397, -7.894], [-5.901, -2.828, -7.894], [-5.884, 2.742, -7.885], [-1.965, -2.824, -7.862], [-9.816, -2.827, -7.858], [-3.928, -6.952, -7.872], [-3.93, -1.393, -7.867], [-7.845, -6.954, -7.865], [-7.858, -1.386, -7.834], [-7.856, 4.165, -7.825], [-7.855, -5.514, -5.899], [-5.889, 1.397, -5.906], [-7.855, 0.055, -5.886], [-9.823, -4.17, -5.891], [-3.932, -5.519, -5.902], [-1.965, 1.393, -5.908], [-3.931, 0.044, -5.9], [-5.892, -4.166, -5.911], [-3.929, -11.07, -5.884], [-1.968, -4.172, -5.896], [-7.861, -6.951, -3.931], [-5.896, 2.732, -3.931], [-7.861, -1.39, -3.931], [-9.826, -2.83, -3.931], [-3.93, -6.951, -3.931], [-5.896, -8.391, -3.931], [-3.93, -1.39, -3.931], [-5.896, -2.83, -3.931], [-7.861, 4.171, -3.931], [-1.965, -2.83, -3.931], [-7.861, -5.512, -1.965], [-5.896, 1.39, -1.965], [-7.861, 0.049, -1.965], [-9.826, -4.171, -1.965], [-3.93, -5.512, -1.965], [-1.965, 1.39, -1.965], [-3.93, 0.049, -1.965], [-5.896, -4.171, -1.965], [-3.93, -11.073, -1.965], [-1.965, -4.171, -1.965], [-7.861, -6.951, 0.0], [-5.896, 2.732, 0.0], [-7.861, -1.39, 0.0], [-9.826, -2.83, 0.0], [-3.93, -6.951, 0.0], [-5.896, -8.391, 0.0], [-3.93, -1.39, 0.0], [-5.896, -2.83, 0.0], [-7.861, 4.171, 0.0], [-1.965, -2.83, 0.0], [-7.861, -5.512, 1.965], [-5.896, 1.39, 1.965], [-7.861, 0.049, 1.965], [-9.826, -4.171, 1.965], [-3.93, -5.512, 1.965], [-1.965, 1.39, 1.965], [-3.93, 0.049, 1.965], [-5.896, -4.171, 1.965], [-3.93, -11.073, 1.965], [-1.965, -4.171, 1.965], [-7.861, -6.951, 3.931], [-5.896, 2.732, 3.931], [-7.861, -1.39, 3.931], [-9.826, -2.83, 3.931], [-3.93, -6.951, 3.931], [-5.896, -8.391, 3.931], [-3.93, -1.39, 3.931], [-5.896, -2.83, 3.931], [-7.861, 4.171, 3.931], [-1.965, -2.83, 3.931], [-7.861, -5.534, 5.92], [-5.898, 1.364, 5.871], [-7.88, 0.022, 5.921], [-9.829, -4.185, 5.896], [-3.929, -5.518, 5.894], [-1.975, 1.397, 5.896], [-3.926, 0.028, 5.911], [-5.899, -4.182, 5.888], [-3.939, -11.066, 5.88], [-1.969, -4.178, 5.887], [-7.877, 4.163, 7.819], [-3.919, -6.924, 7.877], [-7.889, -1.431, 7.893], [-3.922, -1.393, 7.892], [-7.86, -6.924, 7.949], [-5.898, 2.724, 7.796], [-5.902, -2.82, 7.83], [-5.871, -8.367, 7.848], [-9.865, -2.856, 7.866], [-1.96, -2.871, 7.872], [-3.903, -5.471, 9.851], [-7.855, 5.497, 9.853], [-7.928, -0.049, 9.911], [-3.897, 0.033, 9.898], [-5.955, 1.287, 9.731], [-7.919, -5.378, 9.92], [-1.94, 1.367, 9.826], [-5.856, -4.128, 9.823], [-1.922, -4.154, 9.859], [-9.928, -4.13, 9.895], [-6.112, 3.158, 11.041], [-7.738, 4.044, 11.124], [-6.002, -7.973, 11.331], [-5.653, -2.404, 11.42], [-1.456, -2.757, 11.848], [-8.109, -6.881, 11.911], [-3.576, -1.208, 11.931], [-7.801, -1.452, 11.945], [-4.113, -6.646, 11.954], [-9.986, -2.805, 11.943], [-3.974, 2.042, 14.568], [-9.834, -5.352, 14.536], [-5.915, -3.514, 14.584], [-6.905, 3.004, 14.556], [-2.991, -4.451, 14.614], [-4.979, -10.026, 14.597], [-2.026, -1.658, 14.629], [-3.088, 0.138, 14.61], [-7.927, 0.257, 14.61], [-6.846, -6.308, 14.638], [-5.036, -0.697, 14.662], [-8.843, -7.172, 14.638], [-8.837, 2.1, 14.635], [-8.87, -2.574, 14.625], [-7.007, -1.585, 14.644], [-4.885, -5.408, 14.635], [-10.747, -3.523, 14.64], [-3.927, -7.28, 14.702], [-5.051, -10.049, 16.555], [-5.881, -3.576, 16.585], [-6.943, 2.983, 16.572], [-3.922, 1.987, 16.596], [-3.086, -4.476, 16.608], [-9.843, -5.356, 16.592], [-6.797, -6.242, 16.617], [-2.032, -1.601, 16.63], [-4.865, -0.671, 16.645], [-8.89, -2.586, 16.63], [-7.894, 0.208, 16.636], [-3.992, -7.158, 16.678], [-7.901, 4.842, 16.74], [-3.974, -2.58, 16.753], [-5.93, -8.155, 16.75], [-5.929, 1.147, 16.763], [-7.876, -4.432, 16.756], [-9.868, -0.719, 16.784], [-1.996, -1.644, 18.809], [-7.894, 0.207, 18.802], [-5.93, -3.5, 18.79], [-3.961, -7.209, 18.829], [-9.862, -5.363, 18.771], [-3.964, 2.057, 18.79], [-4.943, -0.716, 18.819], [-2.978, -4.422, 18.804], [-8.877, -2.582, 18.801], [-6.915, -6.283, 18.804], [-4.94, -9.994, 18.789], [-6.914, 2.989, 18.785], [-2.964, 0.214, 18.721], [-8.88, 2.067, 18.874], [-6.902, -1.653, 18.896], [-4.943, -5.346, 18.732], [-10.858, -3.519, 18.873], [-8.876, -7.219, 18.892], [-1.951, -1.728, 20.911], [-7.871, 0.158, 20.907], [-5.976, -3.417, 20.903], [-3.914, -7.297, 20.91], [-9.835, -5.408, 20.894], [-4.01, 2.14, 20.905], [-5.067, -0.786, 20.917], [-2.869, -4.37, 20.901], [-8.815, -2.55, 20.9], [-7.038, -6.352, 20.901], [-4.837, -9.937, 20.896], [-6.847, 3.011, 20.9], [-3.962, -2.574, 20.918], [-9.861, -0.721, 20.917], [-7.892, -4.436, 20.907], [-5.93, -8.141, 20.911], [-7.896, 4.837, 20.92], [-5.926, 1.127, 20.913], [-1.996, -1.652, 23.034], [-7.896, 0.195, 23.023], [-5.918, -3.512, 22.985], [-3.956, -7.216, 23.026], [-9.861, -5.369, 23.0], [-3.955, 2.049, 23.01], [-4.944, -0.721, 23.027], [-2.975, -4.435, 23.005], [-8.872, -2.572, 23.004], [-6.909, -6.293, 22.995], [-4.938, -10.0, 23.001], [-6.908, 2.983, 23.021], [-2.971, 0.192, 23.114], [-8.876, 2.059, 23.012], [-6.899, -1.646, 22.917], [-4.932, -5.378, 23.086], [-10.84, -3.503, 22.994], [-8.87, -7.223, 22.913]]}, "structure_relaxed_in_r2scan": {"lattice_angstrom": [[-7.861, 5.561, 0.0], [-3.93, -11.122, 0.0], [0.07, -5.987, 43.8]], "species": ["O", "O", "O", "O", "O", "O", "Nb", "Nb", "Nb", "Nb", "Nb", "Nb", "Nb", "Nb", "Nb", "Nb", "Nb", "Nb", "O", "O", "O", "O", "O", "O", "O", "Nb", "Nb", "O", "O", "O", "Nb", "Nb", "O", "O", "Nb", "Nb", "O", "O", "P", "P", "P", "P", "P", "Ga", "Ga", "Ga", "Ga", "Ga", "Ga", "Ga", "Ga", "Ga", "Ga", "As", "As", "As", "As", "As", "P", "P", "P", "P", "P", "Ga", "Ga", "Ga", "Ga", "Ga", "Ga", "Ga", "Ga", "Ga", "Ga", "As", "As", "As", "As", "As", "Ga", "P", "Ga", "P", "Ga", "P", "Ga", "P", "Ga", "P", "As", "Ga", "As", "Ga", "As", "Ga", "As", "Ga", "As", "Ga", "Ga", "P", "Ga", "P", "Ga", "P", "Ga", "P", "Ga", "P", "As", "Ga", "As", "Ga", "As", "Ga", "As", "Ga", "As", "Ga", "Ga", "P", "Ga", "P", "Ga", "P", "Ga", "P", "Ga", "P", "As", "Ga", "As", "Ga", "As", "Ga", "As", "Ga", "As", "Ga", "Ga", "P", "Ga", "P", "Ga", "P", "Ga", "P", "Ga", "P", "As", "As", "As", "As", "As", "Ga", "Ga", "Ga", "Ga", "Ga", "Ga", "Ga", "Ga", "Ga", "P", "Ga", "P", "P", "P", "P", "Ga", "O", "Ga", "Ga", "Ga", "As", "As", "As", "As", "Ga", "O", "O", "O", "O", "O", "O", "O", "Nb", "O", "O", "O", "Nb", "Nb", "O", "Nb", "Nb", "Nb", "O", "Nb", "Nb", "Nb", "Nb", "Nb", "Nb", "Nb", "Nb", "Nb", "Nb", "Nb", "Nb", "O", "O", "O", "O", "O", "O", "O", "O", "O", "O", "O", "O", "O", "O", "O", "O", "O", "O", "Nb", "Nb", "Nb", "Nb", "Nb", "Nb", "Nb", "Nb", "Nb", "Nb", "Nb", "Nb", "Nb", "Nb", "Nb", "Nb", "Nb", "Nb", "O", "O", "O", "O", "O", "O", "O", "O", "O", "O", "O", "O", "O", "O", "O", "O", "O", "O", "Nb", "Nb", "Nb", "Nb", "Nb", "Nb"], "cartesian_positions_angstrom": [[-7.902, 1.538, -18.868], [-2.022, -0.313, -18.849], [-5.917, -2.171, -18.85], [-7.899, -7.719, -18.849], [-3.974, -5.885, -18.849], [-9.871, -4.019, -18.83], [-5.904, 2.41, -18.832], [-2.01, -4.921, -18.778], [-1.097, -2.197, -18.778], [-7.839, -3.156, -18.774], [-6.867, -0.297, -18.761], [-4.017, -10.468, -18.742], [-3.06, -7.768, -18.764], [-4.949, -4.034, -18.726], [-3.008, 1.544, -18.723], [-8.85, -5.843, -18.724], [-5.937, -6.8, -18.684], [-3.968, -1.243, -18.691], [-6.011, 2.542, -16.833], [-6.904, -0.296, -16.793], [-1.992, -5.01, -16.776], [-0.989, -2.204, -16.776], [-9.007, -5.933, -16.771], [-4.852, -4.019, -16.735], [-2.868, -7.696, -16.776], [-2.876, -3.1, -16.734], [-5.046, 0.649, -16.748], [-4.026, -10.498, -16.736], [-3.076, 1.554, -16.729], [-7.891, -3.095, -16.752], [-6.731, -4.839, -16.7], [-5.126, -8.737, -16.692], [-3.962, -1.239, -16.685], [-5.942, -6.792, -16.65], [-8.905, -1.309, -16.55], [-6.952, 4.326, -16.549], [-8.546, -1.068, -14.801], [-7.212, 4.456, -14.773], [-5.878, 1.346, -13.963], [-1.815, 1.471, -13.934], [-6.02, -4.138, -13.918], [-2.076, -3.896, -13.889], [-9.832, -3.961, -13.782], [-7.986, 0.249, -13.595], [-11.657, -5.383, -13.47], [-3.839, 0.34, -13.463], [-3.971, -5.157, -13.402], [-7.982, -5.21, -13.299], [-5.915, 2.653, -11.903], [-5.976, -2.768, -11.89], [-5.849, -8.427, -11.883], [-9.795, -2.817, -11.763], [-1.989, -2.815, -11.79], [-3.92, -6.952, -11.799], [-7.87, -7.055, -11.795], [-3.941, -1.392, -11.796], [-7.902, -1.31, -11.721], [-7.858, 4.116, -11.7], [-5.925, -4.143, -9.888], [-1.948, 1.379, -9.865], [-5.899, 1.398, -9.846], [-1.982, -4.172, -9.821], [-9.829, -4.169, -9.797], [-7.872, -5.529, -9.833], [-3.958, -5.493, -9.822], [-3.942, 0.065, -9.819], [-7.846, 5.585, -9.771], [-7.857, 0.069, -9.755], [-5.896, -8.406, -7.888], [-5.907, -2.83, -7.887], [-5.893, 2.738, -7.877], [-1.976, -2.832, -7.861], [-9.828, -2.832, -7.845], [-3.94, -6.954, -7.869], [-3.938, -1.39, -7.866], [-7.854, -6.955, -7.861], [-7.868, -1.391, -7.824], [-7.867, 4.16, -7.818], [-7.857, -5.51, -5.897], [-5.894, 1.397, -5.902], [-7.86, 0.058, -5.881], [-9.828, -4.173, -5.884], [-3.938, -5.516, -5.9], [-1.969, 1.392, -5.902], [-3.935, 0.049, -5.898], [-5.896, -4.166, -5.906], [-3.934, -11.069, -5.881], [-1.972, -4.173, -5.894], [-7.861, -6.951, -3.931], [-5.896, 2.732, -3.931], [-7.861, -1.39, -3.931], [-9.826, -2.83, -3.931], [-3.93, -6.951, -3.931], [-5.896, -8.391, -3.931], [-3.93, -1.39, -3.931], [-5.896, -2.83, -3.931], [-7.861, 4.171, -3.931], [-1.965, -2.83, -3.931], [-7.861, -5.512, -1.965], [-5.896, 1.39, -1.965], [-7.861, 0.049, -1.965], [-9.826, -4.171, -1.965], [-3.93, -5.512, -1.965], [-1.965, 1.39, -1.965], [-3.93, 0.049, -1.965], [-5.896, -4.171, -1.965], [-3.93, -11.073, -1.965], [-1.965, -4.171, -1.965], [-7.861, -6.951, 0.0], [-5.896, 2.732, 0.0], [-7.861, -1.39, 0.0], [-9.826, -2.83, 0.0], [-3.93, -6.951, 0.0], [-5.896, -8.391, 0.0], [-3.93, -1.39, 0.0], [-5.896, -2.83, 0.0], [-7.861, 4.171, 0.0], [-1.965, -2.83, 0.0], [-7.861, -5.512, 1.965], [-5.896, 1.39, 1.965], [-7.861, 0.049, 1.965], [-9.826, -4.171, 1.965], [-3.93, -5.512, 1.965], [-1.965, 1.39, 1.965], [-3.93, 0.049, 1.965], [-5.896, -4.171, 1.965], [-3.93, -11.073, 1.965], [-1.965, -4.171, 1.965], [-7.861, -6.951, 3.931], [-5.896, 2.732, 3.931], [-7.861, -1.39, 3.931], [-9.826, -2.83, 3.931], [-3.93, -6.951, 3.931], [-5.896, -8.391, 3.931], [-3.93, -1.39, 3.931], [-5.896, -2.83, 3.931], [-7.861, 4.171, 3.931], [-1.965, -2.83, 3.931], [-7.864, -5.526, 5.918], [-5.898, 1.366, 5.872], [-7.886, 0.031, 5.919], [-9.829, -4.179, 5.892], [-3.933, -5.516, 5.892], [-1.975, 1.399, 5.894], [-3.924, 0.03, 5.914], [-5.898, -4.178, 5.88], [-3.934, -11.063, 5.88], [-1.977, -4.175, 5.88], [-7.881, 4.155, 7.812], [-3.929, -6.924, 7.874], [-7.903, -1.419, 7.891], [-3.918, -1.388, 7.897], [-7.869, -6.913, 7.948], [-5.901, 2.723, 7.798], [-5.91, -2.797, 7.805], [-5.884, -8.366, 7.846], [-9.871, -2.855, 7.866], [-1.963, -2.878, 7.867], [-3.913, -5.453, 9.833], [-7.853, 5.5, 9.84], [-7.923, -0.042, 9.919], [-3.896, 0.038, 9.909], [-5.952, 1.288, 9.73], [-7.927, -5.352, 9.913], [-1.939, 1.368, 9.818], [-5.864, -4.11, 9.778], [-1.925, -4.15, 9.858], [-9.939, -4.118, 9.895], [-6.145, 3.148, 11.064], [-7.77, 4.04, 11.095], [-6.017, -7.972, 11.331], [-5.66, -2.418, 11.407], [-1.442, -2.746, 11.834], [-8.131, -6.876, 11.883], [-3.56, -1.244, 11.946], [-7.823, -1.484, 11.944], [-4.128, -6.627, 11.929], [-10.035, -2.82, 11.959], [-3.899, 2.007, 14.507], [-9.742, -5.378, 14.534], [-5.862, -3.53, 14.516], [-6.83, 2.972, 14.518], [-2.903, -4.455, 14.534], [-4.834, -10.005, 14.554], [-1.969, -1.661, 14.558], [-3.097, 0.074, 14.525], [-7.857, 0.232, 14.579], [-6.777, -6.328, 14.57], [-4.988, -0.749, 14.581], [-8.74, -7.199, 14.568], [-8.799, 2.08, 14.54], [-8.817, -2.597, 14.602], [-6.951, -1.63, 14.565], [-4.808, -5.422, 14.548], [-10.724, -3.554, 14.568], [-3.851, -7.279, 14.624], [-4.89, -10.03, 16.494], [-5.856, -3.547, 16.522], [-6.843, 2.969, 16.508], [-3.89, 2.02, 16.535], [-2.945, -4.454, 16.525], [-9.773, -5.402, 16.565], [-6.822, -6.312, 16.54], [-1.945, -1.658, 16.562], [-4.883, -0.736, 16.572], [-8.802, -2.604, 16.581], [-7.839, 0.176, 16.592], [-3.895, -7.226, 16.599], [-7.826, 4.81, 16.672], [-3.909, -2.598, 16.669], [-5.862, -8.177, 16.669], [-5.87, 1.114, 16.678], [-7.818, -4.46, 16.677], [-9.795, -0.741, 16.7], [-1.936, -1.673, 18.721], [-7.831, 0.181, 18.731], [-5.866, -3.526, 18.703], [-3.905, -7.236, 18.742], [-9.799, -5.387, 18.713], [-3.901, 2.032, 18.704], [-4.884, -0.745, 18.731], [-2.915, -4.45, 18.714], [-8.82, -2.609, 18.733], [-6.845, -6.316, 18.718], [-4.887, -10.026, 18.715], [-6.85, 2.96, 18.71], [-2.904, 0.187, 18.725], [-8.816, 2.04, 18.743], [-6.85, -1.677, 18.732], [-4.876, -5.371, 18.73], [-10.801, -3.541, 18.747], [-8.815, -7.244, 18.722], [-1.934, -1.677, 20.812], [-7.827, 0.183, 20.813], [-5.868, -3.523, 20.792], [-3.898, -7.243, 20.818], [-9.793, -5.387, 20.801], [-3.903, 2.033, 20.8], [-4.892, -0.754, 20.812], [-2.912, -4.451, 20.8], [-8.824, -2.608, 20.807], [-6.86, -6.314, 20.795], [-4.882, -10.012, 20.805], [-6.853, 2.957, 20.796], [-3.902, -2.6, 20.81], [-9.794, -0.746, 20.816], [-7.832, -4.454, 20.808], [-5.87, -8.163, 20.811], [-7.832, 4.813, 20.813], [-5.864, 1.107, 20.812], [-1.94, -1.674, 22.92], [-7.835, 0.178, 22.903], [-5.866, -3.524, 22.862], [-3.903, -7.236, 22.913], [-9.81, -5.395, 22.884], [-3.91, 2.03, 22.889], [-4.877, -0.746, 22.9], [-2.92, -4.454, 22.892], [-8.8, -2.595, 22.885], [-6.858, -6.323, 22.875], [-4.873, -10.022, 22.893], [-6.852, 2.958, 22.889], [-2.929, 0.178, 22.906], [-8.804, 2.04, 22.908], [-6.837, -1.655, 22.892], [-4.902, -5.389, 22.891], [-10.762, -3.524, 22.895], [-8.813, -7.243, 22.89]]}}, {"contact_face": "(100)", "contact_strains_percent": [-1.1, -6.8], "area_angstrom2": 65.6, "formula": "As21Ga39Nb40O46P18", "electron_barrier_eV": 0.7, "hole_barrier_eV": 1.11, "interface_energy_J_per_m2": -0.6, "k_mesh": [6, 2, 1], "largest_force_eV_per_angstrom": 0.087, "relaxation_settled": true, "thickest_mixed_layer_angstrom": 0.0, "contact_atoms": 86, "contact_atoms_over_3.6_angstrom_from_the_semiconductors": 62, "structure_from_the_learned_potential": {"lattice_angstrom": [[0.0, 5.561, 0.0], [-11.791, 0.0, 0.0], [-0.992, 2.758, 42.829]], "species": ["O", "O", "O", "O", "Nb", "Nb", "Nb", "Nb", "Nb", "Nb", "Nb", "Nb", "O", "O", "O", "O", "Nb", "Nb", "Nb", "O", "O", "O", "O", "Nb", "O", "As", "As", "As", "Ga", "Ga", "Ga", "Ga", "Ga", "P", "P", "P", "Ga", "Ga", "Ga", "Ga", "As", "As", "As", "Ga", "P", "Ga", "P", "Ga", "P", "As", "Ga", "As", "Ga", "As", "Ga", "Ga", "P", "Ga", "P", "Ga", "P", "As", "Ga", "As", "Ga", "As", "Ga", "Ga", "P", "Ga", "P", "Ga", "P", "As", "Ga", "As", "Ga", "As", "Ga", "Ga", "P", "Ga", "P", "Ga", "P", "As", "As", "As", "Ga", "Ga", "Ga", "P", "Ga", "P", "P", "Ga", "Ga", "Ga", "Ga", "Ga", "As", "As", "As", "O", "Nb", "O", "O", "O", "O", "Nb", "Nb", "Nb", "O", "O", "O", "O", "Nb", "Nb", "Nb", "O", "Nb", "O", "O", "O", "Nb", "Nb", "Nb", "Nb", "O", "O", "O", "O", "O", "O", "O", "O", "Nb", "Nb", "Nb", "Nb", "Nb", "Nb", "Nb", "Nb", "Nb", "Nb", "Nb", "Nb", "O", "O", "O", "O", "O", "O", "O", "O", "O", "O", "O", "O", "Nb", "Nb", "Nb", "Nb"], "cartesian_positions_angstrom": [[-10.796, 1.495, -17.221], [-4.918, 1.495, -17.204], [-7.858, 4.273, -17.194], [-1.962, 4.275, -17.18], [-3.501, 5.603, -17.102], [-0.419, 5.601, -17.11], [-3.489, 2.934, -17.078], [-0.43, 2.936, -17.09], [-6.358, 5.641, -16.978], [-9.354, 5.646, -16.984], [-6.359, 2.906, -16.968], [-9.351, 2.9, -16.972], [-3.383, 5.698, -15.062], [-0.545, 5.695, -15.071], [-3.393, 2.85, -15.038], [-0.53, 2.848, -15.049], [-7.86, 1.49, -14.964], [-4.861, 4.283, -14.991], [-10.854, 4.282, -14.999], [-6.361, 5.678, -14.935], [-9.359, 5.679, -14.939], [-6.363, 2.877, -14.924], [-9.354, 2.878, -14.927], [-1.96, 1.487, -14.711], [-1.961, 1.594, -12.908], [-11.733, 4.264, -12.046], [-3.972, 4.264, -12.04], [-7.855, 4.303, -12.055], [-1.957, 2.922, -11.562], [-9.792, 3.104, -11.302], [-5.919, 3.105, -11.299], [-0.002, 5.619, -9.965], [-3.915, 5.621, -9.963], [-9.804, 1.363, -9.769], [-5.903, 1.364, -9.768], [-1.958, 1.407, -9.767], [-7.852, 5.557, -9.904], [-9.83, 2.738, -7.81], [-5.881, 2.739, -7.809], [-1.96, 2.737, -7.823], [0.002, 4.19, -7.926], [-3.922, 4.191, -7.925], [-7.855, 4.169, -7.871], [-7.859, 0.043, -5.902], [-9.829, 1.377, -5.875], [-3.923, 0.031, -5.921], [-5.889, 1.377, -5.875], [-0.003, 0.03, -5.922], [-1.963, 1.385, -5.878], [-7.861, 4.171, -3.931], [-9.826, 2.732, -3.931], [-3.93, 4.171, -3.931], [-5.896, 2.732, -3.931], [0.0, 4.171, -3.931], [-1.965, 2.732, -3.931], [-7.861, 0.049, -1.965], [-9.826, 1.39, -1.965], [-3.93, 0.049, -1.965], [-5.896, 1.39, -1.965], [0.0, 0.049, -1.965], [-1.965, 1.39, -1.965], [-7.861, 4.171, 0.0], [-9.826, 2.732, 0.0], [-3.93, 4.171, 0.0], [-5.896, 2.732, 0.0], [0.0, 4.171, 0.0], [-1.965, 2.732, 0.0], [-7.861, 0.049, 1.965], [-9.826, 1.39, 1.965], [-3.93, 0.049, 1.965], [-5.896, 1.39, 1.965], [0.0, 0.049, 1.965], [-1.965, 1.39, 1.965], [-7.861, 4.171, 3.931], [-9.826, 2.732, 3.931], [-3.93, 4.171, 3.931], [-5.896, 2.732, 3.931], [0.0, 4.171, 3.931], [-1.965, 2.732, 3.931], [-7.859, 0.028, 5.923], [-9.825, 1.375, 5.873], [-3.939, 0.028, 5.923], [-5.899, 1.382, 5.876], [-0.004, 0.04, 5.904], [-1.974, 1.375, 5.873], [-0.004, 4.165, 7.874], [-7.86, 4.184, 7.926], [-3.939, 4.183, 7.927], [-5.9, 2.729, 7.823], [-9.82, 2.734, 7.808], [-1.978, 2.733, 7.809], [-5.905, 1.402, 9.77], [-0.009, 5.552, 9.905], [-9.848, 1.356, 9.765], [-1.961, 1.355, 9.767], [-7.861, 5.614, 9.963], [-3.95, 5.613, 9.963], [-9.866, 3.097, 11.294], [-1.941, 3.097, 11.296], [-5.905, 2.909, 11.571], [-0.008, 4.299, 12.054], [-7.922, 4.251, 12.044], [-3.886, 4.252, 12.044], [-5.911, 1.581, 12.913], [-5.905, 1.472, 14.722], [-1.5, 2.864, 14.918], [-10.306, 2.863, 14.929], [-1.509, 5.662, 14.929], [-10.3, 5.661, 14.94], [-0.009, 1.475, 14.973], [-3.003, 4.268, 14.988], [-8.804, 4.267, 14.999], [-4.469, 2.836, 15.035], [-7.339, 2.836, 15.048], [-4.486, 5.673, 15.057], [-7.328, 5.68, 15.068], [-1.501, 2.88, 16.967], [-10.303, 2.885, 16.975], [-1.503, 5.628, 16.977], [-5.904, 4.255, 17.199], [-10.303, 5.624, 16.986], [-0.009, 4.253, 17.218], [-8.863, 1.475, 17.238], [-2.945, 1.476, 17.227], [-4.374, 2.915, 17.079], [-7.432, 2.913, 17.091], [-4.364, 5.585, 17.102], [-7.443, 5.586, 17.114], [-4.438, 2.862, 19.273], [-1.478, 5.644, 19.237], [-10.336, 2.863, 19.247], [-7.382, 5.647, 19.298], [-1.475, 2.861, 19.233], [-10.334, 5.641, 19.254], [-7.378, 2.858, 19.291], [-4.435, 5.642, 19.282], [-2.945, 4.248, 19.244], [-0.007, 1.471, 19.377], [-8.864, 4.249, 19.255], [-5.907, 1.471, 19.399], [-4.435, 2.854, 21.412], [-1.468, 5.65, 21.397], [-10.33, 2.854, 21.414], [-7.38, 5.638, 21.435], [-1.464, 2.844, 21.395], [-10.326, 5.639, 21.417], [-7.376, 2.855, 21.434], [-4.431, 5.639, 21.417], [-2.954, 1.468, 21.39], [-0.006, 4.249, 21.438], [-8.854, 1.468, 21.415], [-5.906, 4.249, 21.464], [-4.429, 2.861, 23.547], [-1.486, 5.639, 23.541], [-10.32, 2.859, 23.579], [-7.389, 5.64, 23.6], [-1.483, 2.86, 23.533], [-10.318, 5.638, 23.585], [-7.386, 2.857, 23.594], [-4.427, 5.636, 23.558], [-2.954, 4.249, 23.44], [0.005, 1.465, 23.553], [-8.853, 4.248, 23.465], [-5.915, 1.465, 23.582]]}, "structure_relaxed_in_r2scan": {"lattice_angstrom": [[0.0, 5.561, 0.0], [-11.791, 0.0, 0.0], [-0.99, 2.787, 42.796]], "species": ["O", "O", "O", "O", "Nb", "Nb", "Nb", "Nb", "Nb", "Nb", "Nb", "Nb", "O", "O", "O", "O", "Nb", "Nb", "Nb", "O", "O", "O", "O", "Nb", "O", "As", "As", "As", "Ga", "Ga", "Ga", "Ga", "Ga", "P", "P", "P", "Ga", "Ga", "Ga", "Ga", "As", "As", "As", "Ga", "P", "Ga", "P", "Ga", "P", "As", "Ga", "As", "Ga", "As", "Ga", "Ga", "P", "Ga", "P", "Ga", "P", "As", "Ga", "As", "Ga", "As", "Ga", "Ga", "P", "Ga", "P", "Ga", "P", "As", "Ga", "As", "Ga", "As", "Ga", "Ga", "P", "Ga", "P", "Ga", "P", "As", "As", "As", "Ga", "Ga", "Ga", "P", "Ga", "P", "P", "Ga", "Ga", "Ga", "Ga", "Ga", "As", "As", "As", "O", "Nb", "O", "O", "O", "O", "Nb", "Nb", "Nb", "O", "O", "O", "O", "Nb", "Nb", "Nb", "O", "Nb", "O", "O", "O", "Nb", "Nb", "Nb", "Nb", "O", "O", "O", "O", "O", "O", "O", "O", "Nb", "Nb", "Nb", "Nb", "Nb", "Nb", "Nb", "Nb", "Nb", "Nb", "Nb", "Nb", "O", "O", "O", "O", "O", "O", "O", "O", "O", "O", "O", "O", "Nb", "Nb", "Nb", "Nb"], "cartesian_positions_angstrom": [[-10.799, 1.467, -17.223], [-4.92, 1.466, -17.209], [-7.861, 4.244, -17.192], [-1.962, 4.244, -17.199], [-3.461, 5.611, -17.106], [-0.46, 5.608, -17.114], [-3.451, 2.869, -17.078], [-0.471, 2.871, -17.086], [-6.386, 5.634, -16.978], [-9.337, 5.633, -16.987], [-6.386, 2.857, -16.968], [-9.338, 2.858, -16.976], [-3.367, 5.665, -15.059], [-0.556, 5.667, -15.064], [-3.386, 2.827, -15.036], [-0.538, 2.825, -15.039], [-7.857, 1.463, -14.976], [-4.868, 4.257, -14.983], [-10.856, 4.257, -14.989], [-6.356, 5.646, -14.936], [-9.364, 5.645, -14.948], [-6.36, 2.855, -14.919], [-9.361, 2.855, -14.931], [-1.963, 1.454, -14.676], [-1.963, 1.585, -12.872], [-11.746, 4.266, -12.044], [-3.975, 4.267, -12.044], [-7.861, 4.328, -12.022], [-1.966, 2.927, -11.55], [-9.799, 3.114, -11.283], [-5.922, 3.114, -11.284], [-0.01, 5.618, -9.965], [-3.921, 5.618, -9.964], [-9.818, 1.364, -9.762], [-5.905, 1.363, -9.763], [-1.966, 1.402, -9.757], [-7.861, 5.575, -9.88], [-9.835, 2.739, -7.806], [-5.887, 2.739, -7.806], [-1.965, 2.73, -7.81], [-0.006, 4.189, -7.924], [-3.925, 4.188, -7.924], [-7.861, 4.174, -7.865], [-7.86, 0.049, -5.899], [-9.832, 1.38, -5.876], [-3.925, 0.033, -5.92], [-5.889, 1.38, -5.876], [-0.004, 0.033, -5.92], [-1.965, 1.383, -5.873], [-7.861, 4.171, -3.931], [-9.826, 2.732, -3.931], [-3.93, 4.171, -3.931], [-5.896, 2.732, -3.931], [0.0, 4.171, -3.931], [-1.965, 2.732, -3.931], [-7.861, 0.049, -1.965], [-9.826, 1.39, -1.965], [-3.93, 0.049, -1.965], [-5.896, 1.39, -1.965], [0.0, 0.049, -1.965], [-1.965, 1.39, -1.965], [-7.861, 4.171, 0.0], [-9.826, 2.732, 0.0], [-3.93, 4.171, 0.0], [-5.896, 2.732, 0.0], [0.0, 4.171, 0.0], [-1.965, 2.732, 0.0], [-7.861, 0.049, 1.965], [-9.826, 1.39, 1.965], [-3.93, 0.049, 1.965], [-5.896, 1.39, 1.965], [0.0, 0.049, 1.965], [-1.965, 1.39, 1.965], [-7.861, 4.171, 3.931], [-9.826, 2.732, 3.931], [-3.93, 4.171, 3.931], [-5.896, 2.732, 3.931], [0.0, 4.171, 3.931], [-1.965, 2.732, 3.931], [-7.857, 0.033, 5.92], [-9.82, 1.381, 5.875], [-3.936, 0.033, 5.919], [-5.896, 1.383, 5.872], [-0.001, 0.05, 5.898], [-1.972, 1.381, 5.876], [-0.001, 4.176, 7.864], [-7.856, 4.188, 7.924], [-3.936, 4.188, 7.923], [-5.896, 2.731, 7.809], [-9.819, 2.74, 7.805], [-1.974, 2.74, 7.805], [-5.896, 1.404, 9.756], [0.0, 5.578, 9.879], [-9.833, 1.366, 9.763], [-1.957, 1.366, 9.763], [-7.85, 5.62, 9.963], [-3.94, 5.62, 9.962], [-9.853, 3.117, 11.282], [-1.938, 3.118, 11.282], [-5.897, 2.929, 11.55], [0.001, 4.332, 12.021], [-7.907, 4.27, 12.042], [-3.886, 4.269, 12.04], [-5.902, 1.588, 12.871], [-5.902, 1.459, 14.676], [-1.504, 2.86, 14.915], [-10.295, 2.86, 14.927], [-1.508, 5.652, 14.931], [-10.292, 5.651, 14.944], [-0.008, 1.469, 14.972], [-2.997, 4.263, 14.978], [-8.8, 4.263, 14.985], [-4.477, 2.832, 15.03], [-7.329, 2.83, 15.033], [-4.496, 5.669, 15.052], [-7.31, 5.671, 15.058], [-1.477, 2.862, 16.963], [-10.319, 2.863, 16.973], [-1.478, 5.641, 16.973], [-5.903, 4.25, 17.197], [-10.319, 5.638, 16.984], [-0.004, 4.25, 17.19], [-8.856, 1.472, 17.22], [-2.945, 1.472, 17.206], [-4.414, 2.874, 17.071], [-7.392, 2.876, 17.08], [-4.404, 5.617, 17.099], [-7.403, 5.614, 17.108], [-4.424, 2.86, 19.271], [-1.478, 5.636, 19.224], [-10.324, 2.859, 19.243], [-7.374, 5.636, 19.294], [-1.479, 2.86, 19.219], [-10.324, 5.639, 19.248], [-7.378, 2.857, 19.286], [-4.426, 5.633, 19.279], [-2.948, 4.246, 19.264], [-0.006, 1.47, 19.264], [-8.854, 4.247, 19.285], [-5.899, 1.471, 19.278], [-4.428, 2.857, 21.392], [-1.47, 5.642, 21.371], [-10.323, 2.857, 21.396], [-7.386, 5.632, 21.42], [-1.468, 2.852, 21.37], [-10.322, 5.638, 21.396], [-7.385, 2.861, 21.419], [-4.426, 5.637, 21.396], [-2.95, 1.468, 21.386], [-0.004, 4.248, 21.408], [-8.851, 1.468, 21.38], [-5.904, 4.248, 21.405], [-4.428, 2.852, 23.511], [-1.478, 5.638, 23.504], [-10.32, 2.857, 23.544], [-7.377, 5.642, 23.571], [-1.48, 2.855, 23.496], [-10.32, 5.641, 23.548], [-7.378, 2.855, 23.566], [-4.43, 5.642, 23.519], [-2.956, 4.252, 23.511], [-0.001, 1.466, 23.509], [-8.849, 4.25, 23.526], [-5.906, 1.466, 23.531]]}}], "notes_on_the_results": {"notes": ["a negative interface energy may mean that the two crystals gain by reacting, or may come from where a free chemical potential was put in its range. The barrier is that of the arrangements found, and another search could give a different one", "the search could add or remove atoms at the chemical potentials given, as if from a reservoir, and the interface energy includes what that gained; had the two crystals been their only source, with pure elements left over or the alloy's proportions shifted, the same cells would give 1.35 J/m², or less if those elements reacted in turn"]}, "run_times": ["structure search with the learned potential PET-MAD, 4 runs (111 to 268 atoms): 590 to 932 s each on 16 vCPUs (AMD EPYC).", "r²SCAN relaxation in our DFT code (268 atoms): 595 s on 60 vCPUs (AMD EPYC).", "r²SCAN single point in our DFT code (268 atoms): 474 s on 60 vCPUs (AMD EPYC).", "r²SCAN relaxation in our DFT code (164 atoms): 475 s on 16 vCPUs (AMD EPYC).", "r²SCAN single point in our DFT code (164 atoms): 293 s on 16 vCPUs (AMD EPYC)."]}